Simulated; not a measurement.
{"series": "Core levels after a step on hydroxylated α-Al₂O₃(0001), with 15.3 bridging OH per nm²: first HfL₄ binds at O–H and loses L as HL; and in this step H₂O replaces the grafted group's L with OH, releasing HL", "what_changes": "the ligand L", "about": "These values are gathered from the members' own records, and the series may have further members that aren't given here. A pair of members is compared in the methods that have both. The methods disagree on it if two put it in opposite orders, each by more than any stated margin, and it's otherwise too close to tell if one is within that margin. Signs are counted likewise. A percentage is null where the mean size is within the margin. Agreement between methods doesn't show that they're right.", "quantities": [{"quantity": "Hf 4f7/2 binding energy from the clean face's vacuum level, in eV", "methods_and_checks": ["Plane-wave PAW DFT in VASP 6.6.1, as the difference of total energies with and without a core hole, corrected on a surface for the hole's periodic images. Each functional takes the same structure, which r²SCAN+rVV10 in our DFT code relaxed, mostly from a learned potential's proposal. Each element's binding energies are tied to one measured line, so the functionals' agreement on their size shows little, and it's their changes between members that test them. The runs have a frozen core, and on our test molecules r²SCAN's 2p shifts of Al, Si, P and S were on average 6 to 7% larger than all-electron PySCF's, by up to 0.6 eV, and some metals' were off by as large a share or more. A small shift whose initial- and final-state parts nearly cancel can be off by a larger one. A member with unlike atoms of an element gives the sort that its note names. Unless the quantity names an element, that atom can be of another element from one member to the next, as the one that binds comes first. Outside metals each face has its own zero, its vacuum level, so a change of binding energy between faces includes that of their potentials, and spectra wouldn't show it as it stands. Members can differ in their site and coverage, and their own records have the known errors."], "members": [{"member": "Cl", "note": "4f7/2 of Hf in Cl2HHfO, bonded to O and 2 Cl, and to 3 O of the surface; its sort is unchecked against measurements", "r²SCAN": 20.9, "HSE06": 20.88, "PBEsol": 20.51}, {"member": "NEtMe", "note": "4f7/2 of Hf in C6H17HfN2O, bonded to O and 2 N, and to 3 O of the surface; its sort is unchecked against measurements", "r²SCAN": 19.52, "HSE06": 19.49, "PBEsol": 19.2}], "agreement": {"margin": 0.1, "all methods": {"on_each_member's_sign": {"agree": 2, "disagree": 0}, "on_each_pair's_order": {"agree": 1, "disagree": 0}}, "HSE06 against r²SCAN": {"on_each_member's_sign": {"agree": 2, "disagree": 0}, "on_each_pair's_order": {"agree": 1, "disagree": 0}, "mean_difference": -0.025, "mean_absolute_difference_as_percent_of_the_mean_size": 0.1, "mean_absolute_difference_in_changes_between_members_as_percent_of_their_mean_size": 0.7}, "PBEsol against r²SCAN": {"on_each_member's_sign": {"agree": 2, "disagree": 0}, "on_each_pair's_order": {"agree": 1, "disagree": 0}, "mean_difference": -0.355, "mean_absolute_difference_as_percent_of_the_mean_size": 1.8, "mean_absolute_difference_in_changes_between_members_as_percent_of_their_mean_size": 5.1}}}, {"quantity": "O 1s binding energy from the clean face's vacuum level, in eV", "methods_and_checks": ["Plane-wave PAW DFT in VASP 6.6.1, as the difference of total energies with and without a core hole, corrected on a surface for the hole's periodic images. Each functional takes the same structure, which r²SCAN+rVV10 in our DFT code relaxed, mostly from a learned potential's proposal. Each element's binding energies are tied to one measured line, so the functionals' agreement on their size shows little, and it's their changes between members that test them. The runs have a frozen core, and on our test molecules r²SCAN's 2p shifts of Al, Si, P and S were on average 6 to 7% larger than all-electron PySCF's, by up to 0.6 eV, and some metals' were off by as large a share or more. A small shift whose initial- and final-state parts nearly cancel can be off by a larger one. A member with unlike atoms of an element gives the sort that its note names. Unless the quantity names an element, that atom can be of another element from one member to the next, as the one that binds comes first. Outside metals each face has its own zero, its vacuum level, so a change of binding energy between faces includes that of their potentials, and spectra wouldn't show it as it stands. Members can differ in their site and coverage, and their own records have the known errors."], "members": [{"member": "Cl", "note": "1s of O in Cl2HHfO, bonded to H and Hf; its sort is unchecked against measurements", "r²SCAN": 535.8, "HSE06": 535.75, "PBEsol": 535.83}, {"member": "NEtMe", "note": "1s of O in C6H17HfN2O, bonded to H and Hf; its sort is unchecked against measurements", "r²SCAN": 535.14, "HSE06": 535.07, "PBEsol": 535.19}], "agreement": {"margin": 0.1, "all methods": {"on_each_member's_sign": {"agree": 2, "disagree": 0}, "on_each_pair's_order": {"agree": 1, "disagree": 0}}, "HSE06 against r²SCAN": {"on_each_member's_sign": {"agree": 2, "disagree": 0}, "on_each_pair's_order": {"agree": 1, "disagree": 0}, "mean_difference": -0.06, "mean_absolute_difference_as_percent_of_the_mean_size": 0.0, "mean_absolute_difference_in_changes_between_members_as_percent_of_their_mean_size": 3.0}, "PBEsol against r²SCAN": {"on_each_member's_sign": {"agree": 2, "disagree": 0}, "on_each_pair's_order": {"agree": 1, "disagree": 0}, "mean_difference": 0.04, "mean_absolute_difference_as_percent_of_the_mean_size": 0.0, "mean_absolute_difference_in_changes_between_members_as_percent_of_their_mean_size": 3.0}}}, {"quantity": "shift from the substrate's own line, of a surface atom that the species has changed, in eV", "methods_and_checks": ["Plane-wave PAW DFT in VASP 6.6.1, as the difference of total energies with and without a core hole, corrected on a surface for the hole's periodic images. Each functional takes the same structure, which r²SCAN+rVV10 in our DFT code relaxed, mostly from a learned potential's proposal. Each element's binding energies are tied to one measured line, so the functionals' agreement on their size shows little, and it's their changes between members that test them. The runs have a frozen core, and on our test molecules r²SCAN's 2p shifts of Al, Si, P and S were on average 6 to 7% larger than all-electron PySCF's, by up to 0.6 eV, and some metals' were off by as large a share or more. A small shift whose initial- and final-state parts nearly cancel can be off by a larger one. A member with unlike atoms of an element gives the sort that its note names. Unless the quantity names an element, that atom can be of another element from one member to the next, as the one that binds comes first. Outside metals each face has its own zero, its vacuum level, so a change of binding energy between faces includes that of their potentials, and spectra wouldn't show it as it stands. Members can differ in their site and coverage, and their own records have the known errors."], "members": [{"member": "Cl", "note": "1s of surface O bonded to 2 Al, and to Hf of the species; its sort is unchecked against measurements", "r²SCAN": -0.13, "HSE06": -0.1, "PBEsol": -0.1}, {"member": "NEtMe", "note": "1s of surface O bonded to 2 Al, and to Hf of the species; its sort is unchecked against measurements", "r²SCAN": -0.71, "HSE06": -0.68, "PBEsol": -0.68}], "agreement": {"margin": 0.1, "all methods": {"on_each_member's_sign": {"agree": 1, "disagree": 0, "too_close_to_tell": 1}, "on_each_pair's_order": {"agree": 1, "disagree": 0}}, "HSE06 against r²SCAN": {"on_each_member's_sign": {"agree": 1, "disagree": 0, "too_close_to_tell": 1}, "on_each_pair's_order": {"agree": 1, "disagree": 0}, "mean_difference": 0.03, "mean_absolute_difference_as_percent_of_the_mean_size": 7.1, "mean_absolute_difference_in_changes_between_members_as_percent_of_their_mean_size": 0.0}, "PBEsol against r²SCAN": {"on_each_member's_sign": {"agree": 1, "disagree": 0, "too_close_to_tell": 1}, "on_each_pair's_order": {"agree": 1, "disagree": 0}, "mean_difference": 0.03, "mean_absolute_difference_as_percent_of_the_mean_size": 7.1, "mean_absolute_difference_in_changes_between_members_as_percent_of_their_mean_size": 0.0}}}]}